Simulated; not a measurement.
{"formula": "C16H12F3NO4", "space_group": "P-1", "property": "orbital make-up of the electronic states", "method": {"name": "r²SCAN+rVV10, with Löwdin's projections of the states", "program": "our DFT code", "known_error": "In our tests on 61 crystals, our DFT code and VASP agreed within 0.05 eV on a centre and 1 point on a share nine times in ten, but another choice of orbitals often changes a share by 10 to 60% of itself, and typically moves a centre by 0.1 eV, or by 0.3 for an early metal's d and 0.7 for a metal's p."}, "notes": ["Our DFT code projects the states on free atoms' orbitals, made orthogonal by Löwdin's method, and our own script averages over energy, so counts and shares are approximate.", "A shell's centre is the mean energy of the middle 80% of its filled states, over all its element's atoms, and its marks are the means around their 10% and 90% points. Its count includes its share of the bonds, so a formally empty shell has one too.", "Energies are from the valence-band top, and states are counted down to −12 eV. A shell may have gaps between its marks, so its centre is a mean and needn't be a level. Weight in a distant band can pull a mark far out, and the centre too.", "The shares of the highest filled and the lowest empty state are means over any states that are degenerate with them. Those within 0.3 eV can differ, since a flatter band nearby can outweigh that state.", "The rest of the states lies in shells that aren't named, such as most elements' outer s, or in no orbital, as between the atoms.", "The remaining notes are on the crystal's structure and ground state.", "In a crystal of molecules, the gap in r²SCAN+rVV10 was typically 35 to 45% narrower than by G₀W₀ in our tests."], "caution": "Some of these results are doubtful; see the notes after them.", "structure": {"cell": {"a": 6.994, "b": 8.404, "c": 12.387, "alpha": 78.86, "beta": 76.9, "gamma": 72.76}, "sites": [["C", "2i", 0.0043, 0.0178, 0.2684], ["C", "2i", 0.0514, 0.111, 0.1596], ["C", "2i", 0.0526, 0.7682, 0.4037], ["C", "2i", 0.0902, 0.3005, 0.9285], ["C", "2i", 0.1097, 0.8506, 0.2998], ["C", "2i", 0.125, 0.3808, 0.8207], ["C", "2i", 0.157, 0.9041, 0.6521], ["C", "2i", 0.1712, 0.0439, 0.0691], ["C", "2i", 0.2069, 0.1363, 0.958], ["C", "2i", 0.211, 0.9932, 0.5501], ["C", "2i", 0.2766, 0.3008, 0.7389], ["C", "2i", 0.2936, 0.3904, 0.6233], ["C", "2i", 0.3583, 0.057, 0.8753], ["C", "2i", 0.3671, 0.3652, 0.2845], ["C", "2i", 0.3937, 0.138, 0.767], ["C", "2i", 0.4275, 0.4191, 0.1565], ["H", "2i", 0.0238, 0.7557, 0.8476], ["H", "2i", 0.0321, 0.6366, 0.0106], ["H", "2i", 0.0328, 0.5057, 0.7962], ["H", "2i", 0.1309, 0.6415, 0.4335], ["H", "2i", 0.1539, 0.214, 0.4451], ["H", "2i", 0.2385, 0.7835, 0.2446], ["H", "2i", 0.2388, 0.7734, 0.6699], ["H", "2i", 0.2469, 0.9101, 0.0764], ["H", "2i", 0.3349, 0.9397, 0.4865], ["H", "2i", 0.4282, 0.3708, 0.4713], ["H", "2i", 0.4477, 0.9297, 0.8966], ["H", "2i", 0.5094, 0.0725, 0.7046], ["O", "2i", 0.1747, 0.525, 0.598], ["O", "2i", 0.2851, 0.2474, 0.3115], ["O", "2i", 0.4178, 0.4449, 0.3439], ["O", "2i", 0.4413, 0.3096, 0.5496], ["N", "2i", 0.1065, 0.1534, 0.5243], ["F", "2i", 0.3254, 0.3713, 0.0947], ["F", "2i", 0.3722, 0.653, 0.8771], ["F", "2i", 0.3997, 0.5861, 0.1294]], "relaxed_in": "r²SCAN+rVV10", "starting_structure": "a measured one from the Crystallography Open Database"}, "values": {"filled_shells": {"C 2p": {"electrons_per_atom": 2.6, "centre_eV": -5.17, "lower_mark_eV": -9.7, "upper_mark_eV": -1.4}, "H 1s": {"electrons_per_atom": 0.6, "centre_eV": -6.25, "lower_mark_eV": -10.1, "upper_mark_eV": -3.3}, "O 2p": {"electrons_per_atom": 4.7, "centre_eV": -3.56, "lower_mark_eV": -7.6, "upper_mark_eV": -1.0}, "N 2p": {"electrons_per_atom": 3.4, "centre_eV": -6.93, "lower_mark_eV": -11.2, "upper_mark_eV": -2.8}, "F 2p": {"electrons_per_atom": 5.1, "centre_eV": -6.2, "lower_mark_eV": -9.7, "upper_mark_eV": -4.5}}, "shares_within_0.3_eV_of_the_valence_band_top_percent": {"C 2p": 90, "O 2p": 6, "N 2p": 4, "the rest": 1}, "shares_within_0.3_eV_of_the_conduction_band_bottom_percent": {"C 2p": 82, "N 2p": 12, "O 2p": 3, "the rest": 3}, "shares_of_the_highest_filled_state_percent": {"C 2p": 89, "O 2p": 6, "N 2p": 5, "the rest": 1}, "shares_of_the_lowest_empty_state_percent": {"C 2p": 84, "N 2p": 10, "O 2p": 3, "the rest": 3}}, "ground_state": {"method": "r²SCAN+rVV10", "program": "our DFT code", "energy_above_hull_meV_per_atom": 245, "magnetic_order": "none"}, "notes_on_the_results": {"notes": ["What a shell has below the lowest energy that is counted, as in the 2s bands of N, O and F, is left out, so its count can be short. That limit may run through a band here, so the marks and centres of H 1s and N 2p may depend on it."]}, "run_times": {"this_property": ["Our DFT code, r²SCAN+rVV10 single point with density of states (72 atoms, 48 k-points, 315-point k-mesh for the density of states): 5.0 min on 16 vCPUs (Intel Xeon)."]}}